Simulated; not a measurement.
{"formula": "LiBrO4·H2O", "space_group": "C2/c", "property": "electronic permittivity and Born charges", "method": {"name": "HSE06 perturbation theory, with the ions held, on the structure from r²SCAN", "program": "dft", "known_error": "In our tests of HSE06 on 19 crystals without moments, the electronic permittivity was typically 2% from the measured one, and at worst 35% too low, but no tested crystal was molecular or hydrogen-bonded."}, "notes": ["The indices and the reflectance, at normal incidence, hold well below the gap and above the vibrations, and the polarisability is by Clausius and Mossotti's relation. A single permittivity is a mean over directions, and the single index and the reflectance follow from the mean electronic permittivity. The principal indices are listed lowest first, and the birefringence is their spread.", "Tensors have x along a and y in the plane of a and b, and a Born tensor is that of the atom at its site's listed position, with a row for each direction of the field. An element's sites are numbered in the structure's order.", "The structure's stability wasn't tested in HSE06.", "The remaining notes are on the crystal's structure and ground state.", "The gap in r²SCAN is typically 20 to 30% too narrow, by our tests."], "caution": "The crystal's structure or ground state is in some doubt; see the notes after the results.", "structure": {"cell": {"a": 14.497, "b": 5.511, "c": 10.567, "beta": 111.68}, "sites": [["Li", "4c", 0.25, 0.25, 0], ["Li", "4e", 0, 0.5739, 0.25], ["H", "8f", 0.096, 0.4417, 1.0119], ["H", "8f", 0.1413, 0.3743, 0.441], ["Br", "8f", 0.1312, 0.058, 0.2123], ["O", "8f", 0.0634, 0.179, 0.6521], ["O", "8f", 0.0645, 0.3008, 0.158], ["O", "8f", 0.1209, 0.4572, 0.9386], ["O", "8f", 0.1715, 0.0557, 0.3779], ["O", "8f", 0.2239, 0.0621, 0.1619]], "relaxed_in": "r²SCAN", "starting_structure": "a measured one from the Crystallography Open Database"}, "values": {"electronic_permittivity": 2.44, "refractive_index": 1.56, "principal_refractive_indices": [1.543, 1.569, 1.571], "birefringence": 0.028, "reflectance_below_the_gap": 0.048, "electronic_polarisability_Å3_per_formula_unit": 7.58, "electronic_permittivity_tensor": [[2.42, 0, -0.04], [0, 2.46, 0], [-0.04, 0, 2.43]], "born_charges_e": [{"site": "Li1", "mean": 1.22, "tensor": [[1.18, 0.18, -0.28], [0.03, 1.12, 0.04], [0.05, 0.2, 1.36]]}, {"site": "Li2", "mean": 1.26, "tensor": [[1.33, 0, -0.18], [0, 1.49, 0], [0.08, 0, 0.96]]}, {"site": "H1", "mean": 0.57, "tensor": [[0.46, 0.1, -0.05], [0.18, 0.53, -0.25], [-0.16, -0.17, 0.71]]}, {"site": "H2", "mean": 0.53, "tensor": [[0.48, -0.11, -0.04], [-0.08, 0.64, 0.16], [-0.04, 0.31, 0.49]]}, {"site": "Br", "mean": 2.98, "tensor": [[3.0, 0.05, 0.01], [0.03, 3.02, 0.05], [-0.09, -0.09, 2.93]]}, {"site": "O1", "mean": -1.04, "tensor": [[-0.98, 0.32, -0.05], [0.37, -1.33, 0.17], [-0.06, 0.17, -0.81]]}, {"site": "O2", "mean": -1.12, "tensor": [[-0.98, 0.25, 0.02], [0.28, -1.41, 0.24], [0.02, 0.3, -0.96]]}, {"site": "O3", "mean": -1.03, "tensor": [[-1.06, -0.09, -0.02], [-0.09, -0.99, 0.23], [-0.03, 0.23, -1.04]]}, {"site": "O4", "mean": -1.09, "tensor": [[-0.78, 0.08, 0.03], [0.1, -0.95, -0.03], [0.01, 0.01, -1.54]]}, {"site": "O5", "mean": -1.05, "tensor": [[-1.4, -0.09, 0.31], [-0.04, -0.81, 0.05], [0.29, 0.07, -0.93]]}]}, "ground_state": {"method": "r²SCAN", "program": "dft", "energy_above_hull_meV_per_atom": 171, "magnetic_order": "none"}, "notes_on_the_results": {"notes": ["The remaining notes are on the crystal's structure and ground state.", "Learned potentials relaxed some other structures of this formula and put them higher, and DFT didn't calculate them, so one may still be lower."]}, "run_times": {"this_property": ["HSE06 single point (36 atoms, 9 k-points): 18 s on 16 vCPUs (Intel Xeon).", "HSE06 DFPT permittivity and Born charges with their ground state (36 atoms, 9 k-points, further k-points of its own for the field's response): 1.8 min on 16 vCPUs (Intel Xeon).", "Together these used 34 vCPU-minutes."]}}